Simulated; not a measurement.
{"formula": "Nb5N6", "space_group": "P6_3/mcm", "property": "surface energy and work function", "of": {"face": "(1 0 -1 0)", "terminations": ["NbN2, with Nb2N2 at 1.51 Å beneath it as cut", "Nb2N2, with Nb2N2 at 1.49 Å beneath it as cut"]}, "method": {"name": "r²SCAN on a slab", "program": "dft", "known_error": "In our r²SCAN tests, work functions were 0.2 eV too low on average and up to 0.7 (37 faces of 16 crystals), and five elements' mean surface energies within 21% of measurement; compounds' are untested."}, "notes": ["The surface stress is rough: in our test on one face of a metal, it went from 0.8 to 1.9 N/m with the mesh and the thickness.", "The cut breaks 25.8 Nb–Nb (2.93 to 3.14 Å) and 22.1 Nb–N (2.14 to 2.19 Å) bonds per nm², for the two new faces together.", "The slab's two sides differ, so its energy and stress are their means, and any pair of numbers is in the order of the terminations.", "The slab is bare and stoichiometric. A learned potential (PET-OMat) chose its cut and starting positions, from which r²SCAN relaxed it, with its middle held. A reconstruction may have been missed, and no other thickness was tried."], "values": {"mean_surface_energy_J_per_m2": 2.56, "work_function_eV": [3.77, 3.5], "mean_tensile_surface_stress_averaged_over_directions_N_per_m": 0.1, "outer_atoms_move_out_from_slab_middle_A": [{"N": -0.12, "Nb": -0.14}, {"N": 0.07, "Nb": -0.15}]}, "structure": {"cell": {"a": 5.21, "c": 10.405}, "sites": [["Nb", "4d", "1/3", "2/3", 0], ["Nb", "6g", 0.3244, 0, 0.25], ["N", "12k", 0.3414, 0, 0.6221]], "relaxed_in": "r²SCAN", "starting_structure": "a measured one from the Crystallography Open Database", "slab": {"atoms": 66, "thickness_A": 13.5, "surface_cell": {"a": 5.21, "b": 10.4, "gamma": 90.0}}}, "ground_state": {"method": "r²SCAN", "program": "dft", "energy_above_hull_meV_per_atom": 0, "magnetic_order": "none"}, "notes_on_the_results": {"notes": ["Another cut of this face gives 2.48 J/m²."]}, "run_times": {"this_property": ["The learned potential PET-OMat, first guess at the structure, which DFT may not use (22 atoms): 9 s on 4 vCPUs (Intel Xeon).", "The learned potential PET-OMat, screening and relaxations of candidate slabs, 4 runs: from 39 s (at most 112 atoms, 1 face) to 2.3 min (at most 200 atoms, 3 faces) on 16 vCPUs (Intel Xeon), summing to 5.8 min.", "r²SCAN relaxation in a fixed cell, 4 runs (cell with vacuum): from 56 s (22 atoms, 49 k-points, 6 steps) to 13 min (66 atoms, 28 k-points, 7 steps) on 16 vCPUs, summing to 32 min.", "r²SCAN single point, 7 runs: from 12 s (22 atoms, 847 k-points) to 8.3 min (66 atoms, 66 k-points, cell with vacuum) on 16 vCPUs, summing to 19 min.", "Together these used 15 vCPU-hours.", "These runs were for 4 cuts of its faces together."]}}